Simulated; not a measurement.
{"material": "amorphous SiO₂/largely crystalline HfO₂ with an oxide layer of P, at 3.6×10¹⁴ cations/cm²", "family": "thinner and thicker dipole layers between amorphous silica and largely crystalline hafnia", "design": {"dopant": "P", "codopant": null, "share": 50, "cations": 4}, "added_cations_1e14_per_cm2": {"P": 3.63}, "method": "Learned potentials made this structure. NEP89 quenched the two films, and PET-MAD relaxed them, and then, with every mass set to 25 u, melted the middle of the stack at 5000 K, held it at 3200 K for 4.5 ps, cooled it to 1400 K in 9 ps and then to 100 K, and relaxed it. r²SCAN at 500 eV (PAW, Γ point, dipole correction) then relaxed it for up to 12 steps, towards 0.12 eV/Å. Atoms tagged 0 stayed where the potentials put them, and those tagged 2 moved as one body. The undoped stacks' and crystalline oxides' values were calculated beforehand in the DFT code, with the same PAW files. A threshold shift is the vacuum step of a blank, which is the same stack with a layer of HfO₂, less this stack's. In trials with P alone, at eight cations a cell, no chain of bonds joined the silica to the hafnia in 3 of 16 cells. The shift of such a cell is that of two separate faces with the oxide between them, and not of a bonded gate stack. The blank's layer has as many cations as this one. What HSE06 adds to the blank is taken from a blank with eight. No cell was tested for whether bonds still join the silica to the hafnia.", "check_against_measurements": "At this dose the method failed its check. With La, Al and Y, mean shifts from the blank were 0.165 V off, where predicting no shift gives 0.166, though the three came out in the measured order. From the stack with no layer, which wasn't the check's zero, they were 0.05 V off. The measured values were interpolated or scaled from other doses, and the other elements and quantities are unchecked at this one. No measured shift was compared for P.", "limits": "There is no silicon channel, gate metal or fixed charge, and the layer was put at the interface by hand. The potentials have no explicit long-range electrostatics. PET-MAD's energies favour large dipoles more than r²SCAN's do, so it probably exaggerates differences between layers. The slab's free faces can set its gap. The melt's height is fixed by an assumed volume for each oxide, which the added thickness mostly repeats.", "note": "This is one small glass. Its step scatters from glass to glass by 0.6 to 1.2 V, depending on the layer, so only the mean of many is a prediction. A state's shares are as the DFT code divides it among the atoms, and another division would give other shares.", "zero_of_the_shifts": "The blank only adds HfO₂ to HfO₂, which should shift nothing, yet its vacuum step lies 0.21 ± 0.05 V from that of the stack with no layer, for an unknown cause. So the zero of these shifts is unsure by about that much, and those from the blank were mostly more negative than the measured ones.", "threshold_shift_of_all_cells_V": {"mean": -0.43, "standard_error": 0.091, "cells": 123, "mean_from_the_stack_with_no_layer": -0.207}, "r2SCAN": {"vacuum_step_hafnia_less_silica_eV": -1.752, "slab_gap_eV": 3.876, "highest_filled_state_shares": {"O": 0.94, "Si": 0.0, "Hf": 0.06, "P": 0.01}, "lowest_empty_state_shares": {"O": 0.44, "Si": 0.0, "Hf": 0.56, "P": 0.0}, "threshold_shift_V": -0.238, "largest_force_left_eV_per_angstrom": 0.102, "dopants": {"P": {"effective_coordination_number": 3.95, "oxygen_bond_angstrom": 1.531, "share_of_its_oxygens_on_Si": 0.19, "share_of_its_oxygens_on_Hf": 0.81}}, "Si_O_Si_bridges": 43, "oxygens_on_one_Si": 10, "O_O_bonds": 0}, "structure_from_the_learned_potentials": {"cell_angstrom": [10.5, 10.5, 29.0], "elements": "O O O Si O O O Si Si Si O O O O Si O O O O O O O O O O Si Si O O O Si Si O Si O O Si O O O Si Si Si O Si O O Si O O O O O O O O Si O Si O O Si Si O Si O Si Si O Si O O O Hf O O Hf O O Hf O O O Hf O O Hf Hf Hf O O Hf Hf O O O Hf Hf O O O O O O O Hf O Hf Hf Hf O O O O O O O Hf O O Hf O O Hf O Hf O O O Hf Hf O Hf O O O O O O O O Hf Hf O O P O P O O O O O P O P O O", "tags": "10011101101011011000001010011010111000100000101001110010001011000011011122122111111212222111221121222212211112121222111122112111111121211222212111111111111111", "positions_angstrom": [[8.635, 8.603, 12.253], [8.244, 7.063, 5.411], [1.873, 1.411, 7.23], [1.795, 5.452, 14.735], [1.778, 5.917, 13.19], [2.352, 6.226, 10.456], [1.326, 9.439, 7.499], [6.647, 5.944, 10.876], [0.145, 3.065, 9.614], [7.905, 9.722, 8.706], [5.647, 2.11, 12.044], [9.821, 8.393, 6.689], [7.28, 6.069, 12.343], [1.632, 0.344, 12.1], [4.308, 3.884, 6.619], [10.082, 1.513, 13.505], [1.736, 3.427, 9.403], [9.495, 9.501, 9.036], [7.973, 9.884, 5.496], [5.726, 4.216, 5.896], [7.394, 2.097, 5.763], [3.8, 10.243, 7.724], [7.594, 0.519, 12.417], [7.485, 3.846, 7.812], [7.6, 6.022, 9.579], [7.238, 3.66, 6.2], [0.405, 1.994, 6.979], [0.089, 2.257, 11.018], [3.723, 3.695, 10.949], [1.698, 5.361, 7.966], [4.9, 8.114, 11.735], [2.68, 9.256, 8.347], [8.471, 4.502, 15.416], [2.338, 9.604, 11.363], [7.608, 2.761, 13.837], [7.784, 0.582, 7.826], [1.443, 4.853, 6.436], [3.001, 4.612, 5.925], [2.017, 4.458, 18.303], [8.394, 4.509, 5.421], [8.338, 4.94, 8.67], [3.43, 1.327, 7.62], [1.965, 6.646, 8.905], [0.536, 7.417, 8.962], [7.5, 9.574, 11.738], [4.382, 4.26, 8.223], [9.521, 4.243, 9.617], [0.031, 8.687, 8.092], [7.431, 8.528, 7.668], [2.142, 9.763, 9.785], [3.967, 9.412, 11.44], [6.177, 8.784, 12.508], [0.649, 3.451, 6.343], [0.347, 5.81, 5.632], [7.165, 9.729, 10.146], [4.195, 2.248, 6.532], [9.213, 5.822, 5.947], [9.158, 5.789, 7.574], [5.114, 3.614, 11.772], [9.852, 1.128, 6.099], [3.93, 7.075, 12.519], [0.683, 1.627, 12.364], [8.248, 0.815, 6.272], [3.086, 7.684, 8.286], [8.273, 8.459, 6.252], [10.147, 2.132, 8.375], [2.404, 6.812, 12.0], [3.392, 3.437, 9.397], [3.798, 1.894, 9.092], [6.657, 1.554, 13.205], [1.662, 8.252, 11.946], [5.569, 7.169, 10.593], [9.245, 1.035, 21.313], [5.321, 9.872, 22.014], [2.023, 6.344, 16.009], [4.048, 2.729, 23.212], [5.52, 6.192, 21.701], [1.032, 8.448, 17.475], [9.523, 7.931, 20.869], [3.914, 4.057, 18.895], [0.385, 2.487, 19.551], [10.347, 6.056, 19.447], [0.245, 9.923, 19.331], [2.941, 7.755, 22.958], [9.808, 6.1, 16.92], [1.153, 4.405, 21.518], [5.414, 2.659, 21.671], [7.875, 0.992, 22.85], [0.483, 6.402, 21.501], [2.681, 9.819, 18.805], [1.074, 2.402, 15.492], [9.36, 2.42, 15.136], [2.701, 4.408, 22.821], [3.502, 9.71, 23.406], [9.015, 3.746, 21.019], [7.262, 6.902, 20.636], [0.082, 2.603, 21.778], [6.036, 0.829, 19.182], [6.12, 8.141, 22.503], [6.969, 5.98, 23.199], [3.907, 4.312, 21.176], [6.435, 4.378, 21.294], [3.437, 2.447, 17.605], [8.835, 9.514, 22.812], [1.246, 8.35, 22.048], [1.21, 6.386, 17.948], [8.714, 0.883, 16.02], [7.634, 7.552, 13.756], [8.897, 3.14, 19.014], [8.096, 7.614, 22.373], [9.326, 6.757, 14.552], [9.244, 2.662, 23.331], [5.413, 9.513, 19.886], [1.57, 2.738, 23.384], [1.671, 6.164, 23.262], [1.225, 0.746, 21.843], [4.445, 7.623, 17.546], [8.443, 6.788, 18.993], [7.451, 8.929, 15.162], [8.41, 8.66, 18.114], [10.332, 9.842, 21.25], [3.974, 7.782, 21.3], [1.145, 0.501, 17.31], [4.876, 1.663, 16.037], [6.258, 0.049, 23.589], [6.45, 4.494, 14.553], [5.812, 0.258, 17.244], [5.242, 2.611, 19.527], [6.422, 6.37, 14.855], [3.788, 8.268, 19.341], [1.264, 2.512, 17.764], [7.805, 1.456, 18.772], [8.007, 4.306, 22.697], [6.754, 6.73, 17.667], [6.538, 0.931, 21.285], [2.236, 7.025, 19.528], [9.904, 3.056, 17.191], [6.768, 2.745, 23.18], [9.399, 6.038, 22.709], [3.924, 0.933, 21.336], [4.126, 6.02, 23.22], [7.702, 9.872, 16.755], [2.8, 1.129, 22.982], [5.844, 3.281, 15.998], [1.769, 2.717, 13.054], [5.329, 6.408, 17.914], [3.305, 1.654, 14.74], [2.228, 2.677, 14.521], [6.099, 4.421, 10.778], [4.743, 5.106, 17.355], [0.264, 4.802, 14.934], [8.037, 4.802, 18.691], [2.754, 4.102, 14.84], [9.538, 5.611, 15.507], [4.946, 6.175, 19.458], [1.246, 9.767, 18.192], [5.018, 4.284, 13.224], [5.858, 0.937, 14.464]]}, "structure_after_r2SCAN": {"cell_angstrom": [10.5, 10.5, 29.0], "elements": "O O O Si O O O Si Si Si O O O O Si O O O O O O O O O O Si Si O O O Si Si O Si O O Si O O O Si Si Si O Si O O Si O O O O O O O O Si O Si O O Si Si O Si O Si Si O Si O O O Hf O O Hf O O Hf O O O Hf O O Hf Hf Hf O O Hf Hf O O O Hf Hf O O O O O O O Hf O Hf Hf Hf O O O O O O O Hf O O Hf O O Hf O Hf O O O Hf Hf O Hf O O O O O O O O Hf Hf O O P O P O O O O O P O P O O", "tags": "10011101101011011000001010011010111000100000101001110010001011000011011122122111111212222111221121222212211112121222111122112111111121211222212111111111111111", "positions_angstrom": [[8.654, 8.603, 12.137], [8.244, 7.063, 5.411], [1.873, 1.411, 7.23], [1.879, 5.605, 14.67], [1.782, 6.035, 13.128], [2.378, 6.267, 10.453], [1.326, 9.439, 7.499], [6.729, 5.964, 10.906], [0.154, 3.075, 9.601], [7.905, 9.722, 8.706], [5.773, 2.159, 11.972], [9.821, 8.393, 6.689], [7.337, 6.013, 12.408], [1.791, 0.466, 12.085], [4.308, 3.884, 6.619], [10.218, 1.571, 13.501], [1.746, 3.44, 9.398], [9.495, 9.501, 9.036], [7.973, 9.884, 5.496], [5.726, 4.216, 5.896], [7.394, 2.097, 5.763], [3.8, 10.243, 7.724], [7.728, 0.57, 12.356], [7.485, 3.846, 7.812], [7.682, 6.052, 9.612], [7.238, 3.66, 6.2], [0.405, 1.994, 6.979], [0.116, 2.272, 11.006], [3.764, 3.697, 10.924], [1.698, 5.361, 7.966], [4.966, 8.181, 11.726], [2.68, 9.256, 8.347], [8.565, 4.66, 15.345], [2.428, 9.701, 11.333], [7.762, 2.877, 13.714], [7.784, 0.582, 7.826], [1.443, 4.853, 6.436], [3.001, 4.612, 5.925], [2.196, 4.667, 18.194], [8.394, 4.509, 5.421], [8.338, 4.94, 8.67], [3.43, 1.327, 7.62], [1.965, 6.646, 8.905], [0.536, 7.417, 8.962], [7.538, 9.628, 11.693], [4.382, 4.26, 8.223], [9.526, 4.242, 9.61], [0.031, 8.687, 8.092], [7.431, 8.528, 7.668], [2.156, 9.82, 9.767], [4.051, 9.471, 11.364], [6.219, 8.875, 12.523], [0.649, 3.451, 6.343], [0.347, 5.81, 5.632], [7.136, 9.763, 10.123], [4.195, 2.248, 6.532], [9.213, 5.822, 5.947], [9.158, 5.789, 7.574], [5.168, 3.635, 11.714], [9.852, 1.128, 6.099], [3.971, 7.16, 12.499], [0.787, 1.708, 12.339], [8.248, 0.815, 6.272], [3.086, 7.684, 8.286], [8.273, 8.459, 6.252], [10.147, 2.132, 8.375], [2.448, 6.913, 11.962], [3.398, 3.436, 9.385], [3.798, 1.894, 9.092], [6.815, 1.648, 13.125], [1.734, 8.365, 11.927], [5.682, 7.212, 10.642], [9.423, 1.25, 21.193], [5.499, 10.086, 21.894], [2.136, 6.526, 15.915], [4.226, 2.944, 23.091], [5.698, 6.407, 21.581], [1.208, 8.648, 17.382], [9.702, 8.145, 20.759], [4.09, 4.275, 18.779], [0.578, 2.69, 19.445], [10.495, 6.247, 19.341], [0.399, 10.141, 19.209], [3.119, 7.969, 22.837], [9.918, 6.286, 16.843], [1.331, 4.62, 21.398], [5.592, 2.873, 21.551], [8.053, 1.207, 22.729], [0.661, 6.616, 21.381], [2.843, 10.003, 18.741], [1.226, 2.549, 15.408], [9.498, 2.581, 15.063], [2.879, 4.622, 22.7], [3.68, 9.924, 23.286], [9.194, 3.957, 20.901], [7.431, 7.11, 20.517], [0.26, 2.818, 21.658], [6.192, 1.05, 19.073], [6.298, 8.355, 22.382], [7.147, 6.194, 23.078], [4.085, 4.527, 21.055], [6.613, 4.592, 21.174], [3.609, 2.644, 17.494], [9.013, 9.728, 22.691], [1.424, 8.564, 21.928], [1.353, 6.582, 17.854], [8.863, 1.065, 15.968], [7.71, 7.665, 13.734], [9.066, 3.346, 18.899], [8.274, 7.828, 22.252], [9.426, 6.882, 14.469], [9.422, 2.876, 23.21], [5.574, 9.716, 19.768], [1.748, 2.952, 23.263], [1.849, 6.378, 23.142], [1.403, 0.961, 21.722], [4.593, 7.806, 17.405], [8.583, 6.97, 18.864], [7.614, 9.087, 15.075], [8.555, 8.86, 18.019], [10.51, 10.057, 21.129], [4.152, 7.997, 21.179], [1.357, 0.701, 17.209], [5.022, 1.833, 15.914], [6.436, 0.264, 23.468], [6.582, 4.658, 14.367], [5.968, 0.462, 17.153], [5.401, 2.826, 19.411], [6.47, 6.517, 14.807], [3.973, 8.456, 19.218], [1.442, 2.717, 17.659], [7.961, 1.676, 18.673], [8.185, 4.52, 22.576], [6.909, 6.931, 17.538], [6.716, 1.145, 21.164], [2.399, 7.225, 19.422], [10.075, 3.26, 17.094], [6.946, 2.959, 23.059], [9.577, 6.253, 22.588], [4.102, 1.147, 21.215], [4.304, 6.235, 23.1], [7.831, 10.052, 16.661], [2.978, 1.343, 22.862], [5.992, 3.435, 15.826], [1.837, 2.871, 12.97], [5.485, 6.593, 17.761], [3.466, 1.852, 14.592], [2.354, 2.843, 14.417], [6.136, 4.471, 10.733], [4.913, 5.284, 17.212], [0.366, 4.933, 14.912], [8.161, 4.983, 18.587], [2.854, 4.274, 14.744], [9.639, 5.757, 15.446], [5.103, 6.364, 19.311], [1.424, 9.97, 18.093], [5.068, 4.323, 13.156], [6.027, 1.041, 14.396]]}, "run_times": ["melt and quench of 2 cells with the learned potential PET-MAD, 64 runs (158 atoms): 2,179 to 6,415 s each on 4 vCPUs (AMD EPYC, Intel Xeon).", "r²SCAN relaxation, 128 runs (158 atoms): 103 to 735 s each on 16 vCPUs (AMD EPYC, Intel Xeon).", "HSE06 single point, 4 runs (158 atoms): 361 to 470 s each on 16 vCPUs (AMD EPYC)."]}